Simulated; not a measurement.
{"formula": "Sr2IrAuIn4", "space_group": "Amm2", "property": "relaxed structure and formation energy", "method": {"name": "r²SCAN", "program": "dft", "known_error": "On alloys and other crystals with few anions or none in our tests, it missed measured formation enthalpies by 0.05 eV per atom and volumes by 1.5% on average. Its competing phases and elements may have used any of our builds. Put on one zero, their energies agreed within 0.13 meV per atom in nine of ten, but about one magnetic run in fifty ended in another state."}, "notes": ["A learned potential took the relaxation's first steps, and DFT finished it. No distortion of lower symmetry was looked for, except any that an order of spins or orbitals brings, so the crystal may be unstable against one.", "The values with spin–orbit coupling rest on a further run, with no atom moved. All the others leave it out.", "The hull is built from a list of measured and predicted phases of these elements, in the same method. Most of those were relaxed by a learned potential and then loosely by DFT, which in a few left the potential's cell as it was.", "In our tests the cohesive energies of 22 transition metals missed by 0.4 eV per atom on average, and a compound carries its elements' errors in proportion.", "The states at the Fermi level are averaged over about 0.1 eV.", "A label such as Sr1 counts that element's sites, in the structure's order.", "The formation energy is relative to fcc Sr (ferromagnetic in r²SCAN, unlike the real metal; the moments lower that metal by about 8 meV per Sr atom), fcc Ir, fcc Au and tetragonal In.", "Our list of phases has no other structure of this formula, so none was compared."], "values": {"formation_energy_eV_per_atom": -0.584, "energy_above_hull_meV_per_atom": 6, "cohesive_energy_eV_per_atom": 3.55, "band_gap_eV": 0.0, "states_at_fermi_level_per_eV_per_atom": 0.45, "unenhanced_sommerfeld_coefficient_mJ_per_K2_per_mol_of_atoms": 1.06, "density_g_per_cm3": 8.49, "volume_Å3_per_atom": 25.02, "magnetic_order": "none", "formation_energy_with_spin_orbit_eV_per_atom": -0.589, "band_gap_with_spin_orbit_eV": 0.0, "states_at_fermi_level_with_spin_orbit_per_eV_per_atom": 0.45, "dimensions_of_bonding": 3, "is_polar": true, "nearest_neighbours_Å": {"Ir–In": 2.76, "Au–In": 2.85, "Sr–Ir": 3.1, "Sr–Au": 3.16}, "neighbours": {"Sr1": "3 Ir (1 at 3.10 and 2 at 3.34 Å) and 10 In (4 at 3.42, 2 at 3.53 and 4 at 3.60 Å)", "Sr2": "3 Au (1 at 3.16 and 2 at 3.30 Å) and 10 In (4 at 3.50, 2 at 3.59 and 4 at 3.66 Å)", "Ir": "6 In (2 at 2.76 and 4 at 2.80 Å) and 3 Sr (1 at 3.10 and 2 at 3.34 Å)", "Au": "6 In (2 at 2.85 and 4 at 2.89 Å) and 3 Sr (1 at 3.16 and 2 at 3.30 Å)", "In1": "2 Ir at 2.80 Å, 1 Au at 2.85 Å, 4 In (1 at 3.01, 2 at 3.24 and 1 at 3.51 Å) and 5 Sr (2 at 3.50, 1 at 3.53 and 2 at 3.60 Å)", "In2": "1 Ir at 2.76 Å, 2 Au at 2.89 Å, 4 In (2 at 3.24, 1 at 3.27 and 1 at 3.51 Å) and 5 Sr (2 at 3.42, 1 at 3.59 and 2 at 3.66 Å)"}, "lowest_mixture_of_other_formulas": [{"formula": "SrAuIn", "space_group": "Pnma", "share_of_atoms": 0.375, "formation_energy_eV_per_atom": -0.745, "structure_is_from": "the Materials Project"}, {"formula": "SrIrIn4", "space_group": "Pmma", "share_of_atoms": 0.375, "formation_energy_eV_per_atom": -0.48, "structure_is_from": "the Materials Project"}, {"formula": "SrIrIn2", "space_group": "Cmcm", "share_of_atoms": 0.25, "formation_energy_eV_per_atom": -0.525, "structure_is_from": "the Materials Project"}], "energy_above_that_mixture_meV_per_atom": 6}, "structure": {"cell": {"a": 7.981, "b": 4.498, "c": 11.15}, "sites": [["Sr", "2a", 0, 0, 0], ["Sr", "2b", 0.5, 0, 0.1211], ["Ir", "2a", 0, 0, 0.278], ["Au", "2b", 0.5, 0, 0.8378], ["In", "4c", 0.1888, 0, 0.7133], ["In", "4c", 0.2953, 0, 0.4077]], "relaxed_in": "r²SCAN", "before_relaxation": {"source": "a calculated one from the Open Quantum Materials Database", "space_group": "Amm2", "cell": {"a": 8.03, "b": 4.538, "c": 11.085}, "sites": [["Sr", "2a", 0, 0, 0], ["Sr", "2b", 0.5, 0, 0.1251], ["Ir", "2a", 0, 0, 0.2801], ["Au", "2b", 0.5, 0, 0.8409], ["In", "4c", 0.1888, 0, 0.712], ["In", "4c", 0.2947, 0, 0.413]]}}, "notes_on_the_results": {"notes": ["No moments survive from a start with parallel spins."]}, "run_times": {"relaxation_and_ground_state": ["The learned potential PET-MAD, first guess at the structure, which DFT may not use (8 atoms): 13 s on 4 vCPUs (AMD EPYC).", "r²SCAN single point, 4 runs (8 atoms): from 15 s (48 k-points, spin-polarised) to 34 s (480 k-points) on 4 vCPUs (AMD EPYC), summing to 95 s.", "r²SCAN relaxation, 2 runs (8 atoms, 5 steps): 17 s (240 k-points) and 25 s (480 k-points) on 16 vCPUs (AMD EPYC).", "r²SCAN single point with band energies (8 atoms, 240 k-points, bands at 217 k-points): 20 s on 16 vCPUs (AMD EPYC).", "r²SCAN single point with density of states (8 atoms, 108 k-points, 864-point k-mesh for the density of states): 10 s on 16 vCPUs (AMD EPYC).", "r²SCAN+SOC single point with density of states (8 atoms, 108 k-points, 864-point k-mesh for the density of states): 28 s on 16 vCPUs (AMD EPYC).", "Together these used 34 vCPU-minutes."]}}